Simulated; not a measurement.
{"formula": "Cs2NaScF6", "space_group": "Fm-3m", "property": "infrared spectrum", "method": {"name": "r²SCAN, from the harmonic vibrations at Γ and the Born charges", "program": "dft", "known_error": "In our tests of r²SCAN on 200 measured infrared and Raman lines of 41 crystals, half of the frequencies were within 1.6% and nine in ten within 7%, soft ones worst, but no intensity was compared with a measurement."}, "notes": ["By symmetry, the optical modes are A1g + Eg + 2T2g, seen in Raman spectra alone; 4T1u, seen in infrared spectra alone; and T1g + T2u, seen in neither.", "Only a few kinds of bond are examined in naming a mode's motion, so it may also stretch others.", "The lines are at their harmonic, transverse frequencies. Stability away from Γ wasn't calculated. Intensities are areas, averaged over directions and for a mole of the formula as it's written. A relative one has the largest as 100, and is null where symmetry forbids the line. Only the main shares of the kinetic energy are given.", "The remaining notes are on the crystal's structure and ground state.", "The gap of a halide in r²SCAN is typically 25 to 35% too narrow, by our tests."], "structure": {"cell": {"a": 8.823}, "sites": [["Cs", "8c", 0.25, 0.25, 0.25], ["Na", "4a", 0, 0, 0], ["Sc", "4b", 0.5, 0.5, 0.5], ["F", "24e", 0.2697, 0, 0]], "relaxed_in": "r²SCAN", "starting_structure": "a calculated one from the Materials Project"}, "values": {"infrared_active_lines": 4, "strongest_line_cm-1": 437, "its_intensity_km_per_mol": 1371, "total_intensity_km_per_mol": 2408, "highest_polar_longitudinal_frequency_cm-1": 514, "lines": [{"frequency_cm-1": 79, "symmetry": "T2g", "relative_intensity": null, "raman_active": true, "kinetic_energy": "Cs 100%"}, {"frequency_cm-1": 111, "symmetry": "T1u", "relative_intensity": 16, "raman_active": false, "kinetic_energy": "Cs 41%, F 38%"}, {"frequency_cm-1": 116, "symmetry": "T1g", "relative_intensity": null, "raman_active": false, "kinetic_energy": "F 100%", "motion": "turns ScF₆ groups"}, {"frequency_cm-1": 164, "symmetry": "T2u", "relative_intensity": null, "raman_active": false, "kinetic_energy": "F 100%", "motion": "bends ScF₆ groups"}, {"frequency_cm-1": 175, "symmetry": "T1u", "relative_intensity": 42, "raman_active": false, "kinetic_energy": "Na 85%"}, {"frequency_cm-1": 233, "symmetry": "T2g", "relative_intensity": null, "raman_active": true, "kinetic_energy": "F 100%", "motion": "bends ScF₆ groups"}, {"frequency_cm-1": 245, "symmetry": "T1u", "relative_intensity": 18, "raman_active": false, "kinetic_energy": "F 71%, Sc 27%", "motion": "bends ScF₆ groups"}, {"frequency_cm-1": 355, "symmetry": "Eg", "relative_intensity": null, "raman_active": true, "kinetic_energy": "F 100%", "motion": "stretches Sc–F antisymmetrically"}, {"frequency_cm-1": 437, "symmetry": "T1u", "relative_intensity": 100, "raman_active": false, "kinetic_energy": "F 51%, Sc 48%", "motion": "stretches Sc–F antisymmetrically"}, {"frequency_cm-1": 481, "symmetry": "A1g", "relative_intensity": null, "raman_active": true, "kinetic_energy": "F 100%", "motion": "stretches Sc–F symmetrically"}]}, "ground_state": {"method": "r²SCAN", "program": "dft", "energy_above_hull_meV_per_atom": 0, "magnetic_order": "none"}, "notes_on_the_results": {"notes": ["The Born charges, as means over directions and each element's atoms, are 1.34 for Cs, 1.22 for Na, 3.36 for Sc and −1.21 for F. A line's dipole needn't follow from the mean Born charges, since their principal values run from −1.55 to −1.04 for F. A flat surface's strongest phonon polariton, at which the permittivity is −1, lies at 489 cm⁻¹."]}, "run_times": {"this_property": ["r²SCAN DFPT Γ-point phonons, permittivity and Born charges with their ground state (10 atoms, 4×4×4 k-mesh, further k-points of its own for the field's response): 33 s on 4 vCPUs (AMD EPYC)."]}}